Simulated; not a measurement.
{"material": "TiAl on InP(110)", "family": "semiconductors under one contact", "design": {"semiconductor": "InP", "face": "(110)", "contact": "TiAl"}, "name": "TiAl on InP(110)", "semiconductor": "InP", "semiconductor_face": "(110)", "contact": "TiAl", "contact_structure": "L1₀", "contact_space_group": "P4/mmm", "spin": "none, so any magnetic order is left out", "terminating_element": null, "segregated_element": null, "method": "Periodic cells of alternating semiconductor and contact, each with two interfaces and its own orientation of the contact, which takes the strain. The learned potential PET-MAD chose each cell's endings and arrangement. Our DFT code then relaxed all but the semiconductor's middle in r²SCAN (PAW, 480 eV). A barrier joins r²SCAN's Fermi level to the bulk's HSE06 band edges through the electrostatic potential in that middle, with spin–orbit coupling in the valence edge. It and the interface energy are means of the cell's two interfaces. The interface energy is against the bulk semiconductor and the strained contact, whose strain energy is the learned potential's, at the chemical potentials given, which are in the middle of any range that is left free, and against the pure element for any added atoms. That with no reservoir has each cell at the potentials that favour it least, of those that the two crystals allow. A relaxation has settled once its forces are under 0.12 eV/Å and the next step promises under 0.03 eV, or once they are under 0.35 eV/Å and two steps have gained under 0.03 eV.", "check_against_measurements": {"summary": "The calculated electron barriers were compared with 84 published values, for cleanly laid metals and a few silicides on 16 semiconductors, and their difference between two semiconductors under one contact was 0.42 eV off (root mean square), or 0.38 eV without two partly finished cases. Diamond, SiC, GaN and ZnO were then set aside, as their barriers had been 0.6 to 1.2 eV off in separate checks of changing the contact, and on the other eleven it was 0.30 eV off, against 0.58 eV for predicting none, with barriers that were 0.16 eV too low on average, and nearly 0.4 eV on ZnS, ZnTe and CdTe. The difference between two contacts on one III–V crystal was worse than predicting none, and so was that between two nitrides or other such compounds on Si or Ge. On Ge, counting a later comparison, six of the seven contacts that were calculated under 0.35 eV measure 0.49 to 0.60. The ordered alloys, InAs, GaSb, AlSb, AlP, BP, BAs, BeTe, CdSe, the polar faces of CdS, compound contacts on any of these but Si and Ge, hole barriers, interface energies and the effect of changing the face are unchecked.", "properties": {"electron barrier": {"bar": "missed, with an error in a change of 0.42 eV, against a bar of 0.40 and 1.50 for predicting no change, once two partly finished cases are counted", "least_change_taken_as_resolved": "0.45 eV"}}, "failed": {"a barrier's change between two contacts on one III–V crystal": "an error in a change of 0.22 eV, against a bar of 0.40 and 0.17 for predicting no change", "a barrier's change between two nitrides or other such compounds on Si or Ge": "an error in a change of 0.36 eV, against a bar of 0.40 and 0.26 for predicting no change"}}, "notes": ["every interface is clean and at 0 K; the search lets the outer 3 to 4 Å of each crystal mix, which for a reactive metal can take up most or all of the contact, as that may be only 11 Å thick", "the search is short and can miss the lowest arrangement, and the barriers have no image lowering or band bending", "the k-mesh is shifted to leave out the zone's centre, so states at a band's very edge aren't sampled; a negative barrier means that the Fermi level lies in the band, and its size is rough", "VASP supplied the band edges' small steps from the k-mesh to the true extrema, and the spin–orbit shift"], "caution": "Some of these results are doubtful; see the notes after them.", "electron_barrier_eV": 0.24, "hole_barrier_eV": 1.09, "hse06_band_gap_eV": 1.34, "interface_energy_J_per_m2": -0.07, "interface_energy_with_no_reservoir_J_per_m2": 0.66, "values_are": "means over the cells", "cells_without_a_result": 0, "barrier_standard_error_eV": 0.16, "barrier_standard_error_is": "from these cells' scatter", "chemical_potentials_against_the_elements_eV": {"In": -0.38, "P": -0.38, "Ti": -0.45, "Al": -0.45}, "cells": [{"contact_face": "(001)", "contact_strains_percent": [5.0, -1.0], "area_angstrom2": 49.3, "formula": "Al18In22P26Ti27", "electron_barrier_eV": 0.23, "hole_barrier_eV": 1.11, "interface_energy_J_per_m2": -0.13, "rough_electron_barriers_at_the_semiconductors_upper_and_lower_faces_from_the_field_in_its_middle_eV": [0.55, -0.1], "depth_of_the_deepest_atom_whose_bonding_differs_from_the_bulks_angstrom": 4.5, "k_mesh": [4, 4, 1], "largest_force_eV_per_angstrom": 0.109, "relaxation_settled": true, "thickest_mixed_layer_angstrom": 1.5, "contact_atoms": 45, "contact_atoms_over_3.6_angstrom_from_the_semiconductors": 28, "structure_from_the_learned_potential": {"lattice_angstrom": [[0.0, 5.904, 0.0], [-8.349, 0.0, 0.0], [-3.122, -0.856, 38.948]], "species": ["Al", "Al", "Al", "Al", "Al", "Al", "Ti", "Ti", "Ti", "Ti", "Ti", "Ti", "P", "P", "P", "P", "Ti", "In", "Ti", "In", "P", "P", "In", "In", "In", "In", "P", "P", "In", "In", "P", "P", "In", "In", "P", "P", "In", "In", "P", "P", "In", "In", "P", "P", "In", "In", "P", "P", "P", "In", "P", "In", "In", "P", "In", "P", "In", "In", "Ti", "P", "P", "P", "P", "Ti", "Ti", "Ti", "Ti", "Ti", "Ti", "Al", "Al", "Al", "Al", "Al", "Al", "Ti", "Ti", "Ti", "Ti", "Ti", "Ti", "Al", "Al", "Al", "Al", "Al", "Al", "Ti", "Ti", "Ti", "Ti", "Ti", "Ti"], "cartesian_positions_angstrom": [[-6.943, 5.505, -14.582], [-6.943, 2.689, -14.566], [-4.159, 2.541, -14.534], [-1.406, 2.613, -14.52], [-4.141, 5.485, -14.481], [-1.418, 5.538, -14.477], [-8.175, 1.199, -12.734], [-5.505, 1.074, -12.592], [-5.687, 4.05, -12.535], [-2.911, 3.822, -12.428], [-0.078, 4.311, -12.385], [-2.685, 0.964, -12.242], [-1.014, 2.48, -11.105], [-6.997, 5.795, -10.914], [-4.465, 2.488, -10.887], [-1.963, 5.09, -10.678], [-6.853, 2.352, -10.266], [-4.497, 5.1, -10.004], [-0.614, 0.69, -9.62], [-0.627, 3.673, -8.637], [-6.33, 1.745, -7.581], [-2.039, 1.592, -7.458], [-4.282, 0.123, -7.356], [-8.222, 0.186, -6.979], [-2.087, 2.952, -5.218], [-6.262, 2.952, -5.218], [-4.174, 4.428, -5.218], [0.0, 4.428, -5.218], [0.0, 0.0, -3.131], [-4.174, 0.0, -3.131], [-2.087, 1.476, -3.131], [-6.262, 1.476, -3.131], [-6.262, 2.952, -1.044], [-2.087, 2.952, -1.044], [0.0, 4.428, -1.044], [-4.174, 4.428, -1.044], [-4.174, 0.0, 1.044], [0.0, 0.0, 1.044], [-6.262, 1.476, 1.044], [-2.087, 1.476, 1.044], [-2.087, 2.952, 3.131], [-6.262, 2.952, 3.131], [-4.174, 4.428, 3.131], [0.0, 4.428, 3.131], [0.0, 0.0, 5.218], [-4.174, 0.0, 5.218], [-2.087, 1.476, 5.218], [-6.262, 1.476, 5.218], [-0.022, 4.393, 7.234], [-6.232, 2.976, 7.267], [-4.16, 4.475, 7.372], [-2.11, 2.911, 7.383], [-8.306, 5.888, 9.317], [-6.298, 1.593, 9.389], [-4.185, 0.064, 9.523], [-2.016, 1.506, 9.629], [-7.642, 3.441, 10.734], [-4.408, 4.625, 12.024], [-1.835, 2.116, 12.122], [-7.834, 1.809, 12.8], [-4.223, 1.807, 12.819], [-1.84, 4.512, 12.851], [-7.114, 4.689, 13.016], [-5.851, 0.349, 14.298], [-5.894, 3.136, 14.372], [-0.367, 0.201, 14.351], [-3.077, 0.226, 14.433], [-0.374, 3.266, 14.541], [-3.13, 3.212, 14.587], [-4.542, 4.726, 16.416], [-7.288, 1.691, 16.43], [-7.271, 4.731, 16.446], [-1.711, 1.683, 16.452], [-4.524, 1.694, 16.458], [-1.722, 4.736, 16.488], [-0.33, 3.206, 18.426], [-5.901, 3.207, 18.429], [-3.123, 3.209, 18.424], [-0.329, 0.258, 18.47], [-5.902, 0.253, 18.462], [-3.121, 0.257, 18.451], [-1.728, 4.69, 20.434], [-7.291, 4.669, 20.435], [-4.507, 4.683, 20.432], [-1.728, 1.739, 20.436], [-7.291, 1.736, 20.436], [-4.508, 1.736, 20.434], [-0.33, 3.208, 22.414], [-5.898, 3.19, 22.438], [-3.132, 3.231, 22.399], [-0.322, 0.25, 22.433], [-5.898, 0.228, 22.412], [-3.123, 0.278, 22.46]]}, "structure_relaxed_in_r2scan": {"lattice_angstrom": [[0.0, 5.904, 0.0], [-8.349, 0.0, 0.0], [-3.117, -0.858, 38.968]], "species": ["Al", "Al", "Al", "Al", "Al", "Al", "Ti", "Ti", "Ti", "Ti", "Ti", "Ti", "P", "P", "P", "P", "Ti", "In", "Ti", "In", "P", "P", "In", "In", "In", "In", "P", "P", "In", "In", "P", "P", "In", "In", "P", "P", "In", "In", "P", "P", "In", "In", "P", "P", "In", "In", "P", "P", "P", "In", "P", "In", "In", "P", "In", "P", "In", "In", "Ti", "P", "P", "P", "P", "Ti", "Ti", "Ti", "Ti", "Ti", "Ti", "Al", "Al", "Al", "Al", "Al", "Al", "Ti", "Ti", "Ti", "Ti", "Ti", "Ti", "Al", "Al", "Al", "Al", "Al", "Al", "Ti", "Ti", "Ti", "Ti", "Ti", "Ti"], "cartesian_positions_angstrom": [[-6.949, 5.499, -14.59], [-6.95, 2.694, -14.582], [-4.166, 2.562, -14.547], [-1.414, 2.615, -14.535], [-4.155, 5.471, -14.487], [-1.415, 5.551, -14.484], [-8.153, 1.203, -12.735], [-5.484, 1.096, -12.588], [-5.729, 4.055, -12.533], [-2.941, 3.806, -12.421], [-0.14, 4.36, -12.313], [-2.643, 0.978, -12.222], [-0.987, 2.487, -11.107], [-6.999, 5.771, -10.927], [-4.462, 2.491, -10.875], [-2.013, 5.086, -10.667], [-6.83, 2.277, -10.224], [-4.538, 5.02, -9.966], [-0.637, 0.679, -9.645], [-0.532, 3.685, -8.626], [-6.328, 1.746, -7.566], [-2.036, 1.621, -7.469], [-4.266, 0.119, -7.35], [-8.255, 0.208, -6.979], [-2.087, 2.952, -5.218], [-6.262, 2.952, -5.218], [-4.174, 4.428, -5.218], [0.0, 4.428, -5.218], [0.0, 0.0, -3.131], [-4.174, 0.0, -3.131], [-2.087, 1.476, -3.131], [-6.262, 1.476, -3.131], [-6.262, 2.952, -1.044], [-2.087, 2.952, -1.044], [0.0, 4.428, -1.044], [-4.174, 4.428, -1.044], [-4.174, 0.0, 1.044], [0.0, 0.0, 1.044], [-6.262, 1.476, 1.044], [-2.087, 1.476, 1.044], [-2.087, 2.952, 3.131], [-6.262, 2.952, 3.131], [-4.174, 4.428, 3.131], [0.0, 4.428, 3.131], [0.0, 0.0, 5.218], [-4.174, 0.0, 5.218], [-2.087, 1.476, 5.218], [-6.262, 1.476, 5.218], [-0.023, 4.381, 7.224], [-6.226, 2.97, 7.271], [-4.156, 4.48, 7.372], [-2.114, 2.901, 7.403], [-8.31, 5.898, 9.286], [-6.287, 1.576, 9.382], [-4.195, 0.024, 9.553], [-2.026, 1.497, 9.634], [-7.567, 3.464, 10.696], [-4.429, 4.62, 12.079], [-1.854, 2.141, 12.136], [-7.858, 1.804, 12.733], [-4.239, 1.832, 12.808], [-1.828, 4.499, 12.851], [-7.097, 4.681, 13.056], [-5.867, 0.411, 14.292], [-5.881, 3.147, 14.394], [-0.367, 0.191, 14.318], [-3.078, 0.241, 14.427], [-0.368, 3.22, 14.553], [-3.119, 3.217, 14.602], [-4.543, 4.749, 16.408], [-7.274, 1.681, 16.448], [-7.285, 4.737, 16.452], [-1.705, 1.666, 16.462], [-4.52, 1.685, 16.471], [-1.714, 4.741, 16.484], [-0.328, 3.205, 18.436], [-5.899, 3.209, 18.426], [-3.12, 3.212, 18.434], [-0.33, 0.253, 18.496], [-5.895, 0.256, 18.468], [-3.116, 0.263, 18.455], [-1.727, 4.696, 20.439], [-7.284, 4.667, 20.435], [-4.511, 4.683, 20.44], [-1.729, 1.732, 20.444], [-7.287, 1.737, 20.442], [-4.508, 1.738, 20.443], [-0.341, 3.206, 22.417], [-5.901, 3.19, 22.464], [-3.136, 3.239, 22.379], [-0.308, 0.25, 22.434], [-5.899, 0.224, 22.421], [-3.121, 0.289, 22.486]]}}, {"contact_face": "(110)", "contact_strains_percent": [5.0, 2.7], "area_angstrom2": 49.3, "formula": "Al16In22P28Ti21", "electron_barrier_eV": -0.18, "hole_barrier_eV": 1.52, "interface_energy_J_per_m2": -0.32, "k_mesh": [4, 4, 1], "largest_force_eV_per_angstrom": 0.094, "relaxation_settled": true, "thickest_mixed_layer_angstrom": 1.2, "contact_atoms": 37, "contact_atoms_over_3.6_angstrom_from_the_semiconductors": 16, "structure_from_the_learned_potential": {"lattice_angstrom": [[4.174, 5.904, 0.0], [-4.174, 5.904, 0.0], [-0.021, 2.613, 37.232]], "species": ["Ti", "Ti", "Ti", "Ti", "Al", "Al", "Al", "Al", "P", "Ti", "Ti", "Ti", "Ti", "P", "P", "Ti", "P", "P", "In", "In", "In", "In", "P", "P", "P", "P", "In", "In", "In", "In", "P", "P", "In", "In", "P", "P", "In", "In", "P", "P", "In", "In", "P", "P", "In", "In", "P", "P", "In", "In", "P", "P", "P", "P", "In", "In", "In", "In", "P", "P", "P", "P", "Ti", "Ti", "Ti", "Ti", "P", "Al", "Al", "Al", "Al", "Ti", "Ti", "Ti", "Ti", "Al", "Al", "Al", "Al", "Ti", "Ti", "Ti", "Ti", "Al", "Al", "Al", "Al"], "cartesian_positions_angstrom": [[-2.063, 4.477, -17.057], [2.105, 4.474, -17.055], [1.888, 7.415, -16.677], [-1.846, 7.416, -16.676], [0.023, 9.369, -15.902], [0.021, 5.479, -15.845], [0.019, 2.876, -15.739], [0.018, 0.146, -15.707], [0.022, 7.462, -14.628], [-1.833, 9.026, -13.903], [1.875, 9.029, -13.898], [-1.789, 5.932, -13.861], [1.828, 5.931, -13.857], [0.021, 4.12, -13.508], [0.019, 10.788, -13.458], [0.02, 1.579, -13.387], [-2.036, 7.658, -11.82], [2.076, 7.651, -11.819], [0.016, 5.979, -11.442], [0.026, 0.154, -11.055], [2.071, 2.941, -9.48], [2.117, 8.84, -9.481], [0.008, 4.46, -9.417], [0.01, 10.288, -9.242], [-2.074, 7.4, -7.359], [2.085, 7.4, -7.359], [0.004, 5.904, -7.286], [0.004, 0.05, -7.215], [-2.087, 8.855, -5.218], [-2.087, 2.952, -5.218], [0.0, 10.331, -5.218], [0.0, 4.428, -5.218], [-4.174, 5.904, -3.131], [0.0, 5.904, -3.131], [-2.087, 7.38, -3.131], [2.087, 7.38, -3.131], [-2.087, 8.855, -1.044], [-2.087, 2.952, -1.044], [0.0, 10.331, -1.044], [0.0, 4.428, -1.044], [-4.174, 5.904, 1.044], [0.0, 5.904, 1.044], [-2.087, 7.38, 1.044], [2.087, 7.38, 1.044], [-2.087, 8.855, 3.131], [-2.087, 2.952, 3.131], [0.0, 10.331, 3.131], [0.0, 4.428, 3.131], [-4.174, 5.904, 5.218], [0.0, 5.904, 5.218], [-2.087, 7.38, 5.218], [2.087, 7.38, 5.218], [-0.006, 4.382, 7.265], [-0.006, 10.349, 7.304], [2.058, 8.842, 7.32], [-2.073, 8.841, 7.32], [-0.009, 0.24, 9.19], [-0.008, 5.939, 9.229], [2.039, 7.513, 9.583], [-2.055, 7.51, 9.583], [-0.003, 4.038, 11.276], [-0.005, 10.519, 11.284], [1.882, 5.8, 11.623], [-1.892, 5.803, 11.629], [1.88, 8.865, 11.723], [-1.886, 8.862, 11.723], [-0.001, 7.256, 12.451], [-0.001, 2.521, 13.374], [-0.005, 11.754, 13.43], [0.0, 5.18, 13.521], [-0.0, 9.163, 13.696], [-1.824, 7.142, 14.44], [1.819, 7.142, 14.439], [2.033, 4.177, 14.808], [-2.033, 4.18, 14.808], [-0.001, 8.625, 16.19], [-0.002, 11.533, 16.076], [-0.002, 2.614, 16.067], [-0.002, 5.612, 16.158], [-2.059, 4.135, 17.594], [-2.101, 7.085, 17.374], [2.059, 4.134, 17.596], [2.101, 7.085, 17.374], [-0.001, 8.548, 18.828], [-0.001, 11.523, 18.79], [-0.002, 2.676, 18.874], [-0.002, 5.59, 18.88]]}, "structure_relaxed_in_r2scan": {"lattice_angstrom": [[4.174, 5.904, 0.0], [-4.174, 5.904, 0.0], [-0.02, 2.65, 37.196]], "species": ["Ti", "Ti", "Ti", "Ti", "Al", "Al", "Al", "Al", "P", "Ti", "Ti", "Ti", "Ti", "P", "P", "Ti", "P", "P", "In", "In", "In", "In", "P", "P", "P", "P", "In", "In", "In", "In", "P", "P", "In", "In", "P", "P", "In", "In", "P", "P", "In", "In", "P", "P", "In", "In", "P", "P", "In", "In", "P", "P", "P", "P", "In", "In", "In", "In", "P", "P", "P", "P", "Ti", "Ti", "Ti", "Ti", "P", "Al", "Al", "Al", "Al", "Ti", "Ti", "Ti", "Ti", "Al", "Al", "Al", "Al", "Ti", "Ti", "Ti", "Ti", "Al", "Al", "Al", "Al"], "cartesian_positions_angstrom": [[-2.056, 4.459, -17.063], [2.093, 4.458, -17.062], [1.861, 7.401, -16.583], [-1.824, 7.402, -16.581], [0.019, 9.358, -15.886], [0.018, 5.455, -15.806], [0.018, 2.849, -15.752], [0.018, 0.139, -15.723], [0.018, 7.46, -14.596], [-1.842, 9.044, -13.889], [1.878, 9.043, -13.888], [-1.795, 5.902, -13.877], [1.829, 5.902, -13.875], [0.018, 4.11, -13.503], [0.018, 10.806, -13.462], [0.017, 1.576, -13.422], [-2.048, 7.682, -11.808], [2.08, 7.681, -11.807], [0.014, 5.987, -11.479], [0.015, 0.158, -11.09], [2.072, 2.951, -9.5], [2.122, 8.854, -9.499], [0.01, 4.477, -9.423], [0.01, 10.309, -9.258], [-2.076, 7.411, -7.344], [2.086, 7.41, -7.343], [0.005, 5.907, -7.307], [0.005, 0.05, -7.234], [-2.087, 8.855, -5.218], [-2.087, 2.952, -5.218], [0.0, 10.331, -5.218], [0.0, 4.428, -5.218], [-4.174, 5.904, -3.131], [0.0, 5.904, -3.131], [-2.087, 7.38, -3.131], [2.087, 7.38, -3.131], [-2.087, 8.855, -1.044], [-2.087, 2.952, -1.044], [0.0, 10.331, -1.044], [0.0, 4.428, -1.044], [-4.174, 5.904, 1.044], [0.0, 5.904, 1.044], [-2.087, 7.38, 1.044], [2.087, 7.38, 1.044], [-2.087, 8.855, 3.131], [-2.087, 2.952, 3.131], [0.0, 10.331, 3.131], [0.0, 4.428, 3.131], [-4.174, 5.904, 5.218], [0.0, 5.904, 5.218], [-2.087, 7.38, 5.218], [2.087, 7.38, 5.218], [-0.003, 4.407, 7.269], [-0.003, 10.345, 7.287], [2.072, 8.843, 7.349], [-2.078, 8.843, 7.349], [-0.005, 0.229, 9.197], [-0.004, 5.936, 9.282], [2.06, 7.546, 9.591], [-2.07, 7.545, 9.591], [-0.004, 4.01, 11.272], [-0.004, 10.505, 11.275], [1.841, 5.752, 11.621], [-1.848, 5.753, 11.622], [1.892, 8.861, 11.753], [-1.9, 8.86, 11.753], [-0.003, 7.247, 12.438], [-0.003, 2.546, 13.435], [-0.003, 11.764, 13.394], [-0.002, 5.175, 13.52], [-0.003, 9.155, 13.696], [-1.839, 7.151, 14.393], [1.836, 7.151, 14.395], [2.025, 4.18, 14.824], [-2.031, 4.181, 14.823], [-0.003, 8.634, 16.191], [-0.003, 11.529, 16.058], [-0.003, 2.633, 16.088], [-0.002, 5.587, 16.156], [-2.056, 4.13, 17.638], [-2.084, 7.081, 17.328], [2.05, 4.13, 17.639], [2.079, 7.081, 17.328], [-0.002, 8.556, 18.822], [-0.002, 11.544, 18.772], [-0.003, 2.651, 18.843], [-0.003, 5.613, 18.85]]}}, {"contact_face": "(110)", "contact_strains_percent": [5.0, 2.7], "area_angstrom2": 73.9, "formula": "Al24In35P40Ti32", "electron_barrier_eV": 0.57, "hole_barrier_eV": 0.76, "interface_energy_J_per_m2": -0.04, "k_mesh": [4, 4, 1], "largest_force_eV_per_angstrom": 0.067, "relaxation_settled": true, "thickest_mixed_layer_angstrom": 2.0, "contact_atoms": 56, "contact_atoms_over_3.6_angstrom_from_the_semiconductors": 27, "structure_from_the_learned_potential": {"lattice_angstrom": [[4.174, 5.904, 0.0], [-8.349, 5.904, 0.0], [5.282, -0.714, 37.793]], "species": ["Ti", "Ti", "Ti", "Ti", "Ti", "Ti", "Al", "Al", "Al", "Al", "Al", "Al", "P", "Ti", "Ti", "Ti", "Ti", "Ti", "Ti", "P", "P", "P", "Ti", "P", "In", "In", "P", "In", "In", "In", "In", "P", "P", "In", "P", "In", "In", "In", "P", "P", "P", "In", "In", "In", "P", "P", "P", "In", "In", "In", "P", "P", "P", "In", "In", "In", "P", "P", "P", "In", "In", "In", "P", "P", "P", "In", "In", "In", "P", "P", "P", "In", "P", "In", "In", "P", "P", "P", "In", "P", "In", "P", "In", "In", "In", "In", "P", "P", "In", "Ti", "Ti", "P", "P", "P", "P", "Ti", "Ti", "Ti", "Ti", "Ti", "P", "Al", "Al", "Al", "Al", "Al", "Al", "Ti", "Ti", "Ti", "Ti", "Ti", "Ti", "Al", "Al", "Al", "Al", "Al", "Al", "Ti", "Ti", "Ti", "Ti", "Ti", "Ti", "Al", "Al", "Al", "Al", "Al", "Al"], "cartesian_positions_angstrom": [[-6.196, 6.547, -15.105], [3.497, 5.527, -15.11], [-3.439, 7.537, -15.048], [0.73, 4.566, -15.056], [-0.655, 8.534, -15.03], [-2.1, 3.656, -14.964], [-5.484, 9.003, -13.846], [1.412, 7.011, -13.787], [0.092, 1.812, -13.777], [-1.42, 6.197, -13.652], [-4.273, 5.105, -13.643], [-2.771, 9.984, -13.628], [-0.51, 3.921, -13.01], [-6.305, 6.611, -12.261], [-3.646, 7.614, -12.185], [3.34, 5.548, -12.208], [-0.572, 8.479, -12.16], [-2.507, 4.251, -11.751], [0.463, 5.509, -11.461], [-5.872, 9.038, -11.471], [1.772, 7.59, -11.39], [-1.71, 6.514, -11.177], [-0.003, 2.49, -10.959], [-7.726, 6.132, -10.367], [-4.901, 4.966, -10.13], [-2.593, 8.684, -9.506], [0.309, 4.318, -9.29], [-2.329, 3.392, -9.044], [-5.543, 9.301, -8.818], [-4.186, 11.753, -7.52], [-4.201, 5.808, -7.374], [-2.133, 7.364, -7.319], [2.064, 7.414, -7.331], [-0.027, 5.938, -7.29], [-6.244, 7.343, -7.246], [-2.087, 8.855, -5.218], [-6.262, 8.855, -5.218], [-2.087, 2.952, -5.218], [-4.174, 4.428, -5.218], [-4.174, 10.331, -5.218], [0.0, 4.428, -5.218], [-4.174, 5.904, -3.131], [-4.174, 11.807, -3.131], [0.0, 5.904, -3.131], [-2.087, 7.38, -3.131], [-6.262, 7.38, -3.131], [2.087, 7.38, -3.131], [-2.087, 8.855, -1.044], [-6.262, 8.855, -1.044], [-2.087, 2.952, -1.044], [-4.174, 4.428, -1.044], [-4.174, 10.331, -1.044], [0.0, 4.428, -1.044], [-4.174, 5.904, 1.044], [-8.349, 5.904, 1.044], [0.0, 5.904, 1.044], [-2.087, 7.38, 1.044], [-6.262, 7.38, 1.044], [2.087, 7.38, 1.044], [-2.087, 8.855, 3.131], [-6.262, 8.855, 3.131], [-2.087, 2.952, 3.131], [-4.174, 4.428, 3.131], [-4.174, 10.331, 3.131], [0.0, 4.428, 3.131], [-4.174, 5.904, 5.218], [-8.349, 5.904, 5.218], [0.0, 5.904, 5.218], [-2.087, 7.38, 5.218], [-6.262, 7.38, 5.218], [2.087, 7.38, 5.218], [2.019, 3.055, 7.232], [-4.19, 10.315, 7.266], [-2.098, 8.841, 7.322], [-2.018, 2.901, 7.322], [-4.14, 4.366, 7.292], [-0.035, 4.55, 7.408], [-6.316, 7.256, 9.149], [-4.137, 5.919, 9.312], [-2.038, 1.434, 9.441], [-4.189, 11.591, 9.497], [-2.201, 7.566, 9.55], [-0.115, 5.982, 9.718], [-1.668, 3.622, 10.893], [-3.318, 9.328, 11.183], [1.826, 2.242, 11.444], [-4.211, 4.586, 11.555], [0.546, 6.624, 12.374], [1.822, 4.522, 12.967], [-6.15, 5.483, 12.906], [-0.705, 8.589, 12.9], [-5.034, 7.392, 13.589], [-1.332, 3.511, 13.5], [-4.289, 11.709, 13.543], [-2.416, 7.146, 13.541], [-3.407, 5.047, 13.984], [-3.653, 9.279, 14.187], [0.764, 2.132, 14.296], [2.072, 7.155, 14.301], [-0.558, 5.787, 14.42], [-5.533, 4.121, 14.92], [-5.811, 6.412, 15.825], [-0.102, 8.144, 15.802], [1.311, 4.45, 15.905], [-2.937, 7.183, 15.926], [-4.388, 11.396, 15.944], [-1.555, 3.445, 15.94], [-5.03, 8.823, 17.118], [-3.794, 4.82, 17.104], [-2.368, 9.719, 17.17], [0.534, 1.971, 17.186], [1.876, 6.866, 17.206], [-0.905, 5.806, 17.268], [-3.041, 7.276, 18.596], [1.208, 4.371, 18.609], [-5.806, 6.33, 18.562], [-0.242, 8.287, 18.55], [-1.634, 3.378, 18.615], [-4.407, 11.266, 18.614], [-5.11, 8.787, 19.972], [-0.926, 5.823, 19.973], [0.453, 1.908, 19.982], [-2.332, 9.762, 19.952], [-3.734, 4.84, 19.92], [1.85, 6.825, 19.977], [-3.045, 7.299, 21.333], [1.172, 4.359, 21.369], [-5.814, 6.333, 21.323], [-0.245, 8.292, 21.285], [-1.636, 3.367, 21.37], [-4.409, 11.241, 21.377]]}, "structure_relaxed_in_r2scan": {"lattice_angstrom": [[4.174, 5.904, 0.0], [-8.349, 5.904, 0.0], [5.314, -0.701, 37.78]], "species": ["Ti", "Ti", "Ti", "Ti", "Ti", "Ti", "Al", "Al", "Al", "Al", "Al", "Al", "P", "Ti", "Ti", "Ti", "Ti", "Ti", "Ti", "P", "P", "P", "Ti", "P", "In", "In", "P", "In", "In", "In", "In", "P", "P", "In", "P", "In", "In", "In", "P", "P", "P", "In", "In", "In", "P", "P", "P", "In", "In", "In", "P", "P", "P", "In", "In", "In", "P", "P", "P", "In", "In", "In", "P", "P", "P", "In", "In", "In", "P", "P", "P", "In", "P", "In", "In", "P", "P", "P", "In", "P", "In", "P", "In", "In", "In", "In", "P", "P", "In", "Ti", "Ti", "P", "P", "P", "P", "Ti", "Ti", "Ti", "Ti", "Ti", "P", "Al", "Al", "Al", "Al", "Al", "Al", "Ti", "Ti", "Ti", "Ti", "Ti", "Ti", "Al", "Al", "Al", "Al", "Al", "Al", "Ti", "Ti", "Ti", "Ti", "Ti", "Ti", "Al", "Al", "Al", "Al", "Al", "Al"], "cartesian_positions_angstrom": [[-6.188, 6.558, -15.093], [3.499, 5.568, -15.12], [-3.431, 7.501, -15.035], [0.757, 4.614, -15.047], [-0.642, 8.518, -15.041], [-2.092, 3.678, -15.002], [-5.422, 9.024, -13.851], [1.447, 7.042, -13.792], [0.111, 1.832, -13.772], [-1.406, 6.212, -13.663], [-4.258, 5.085, -13.624], [-2.723, 9.986, -13.626], [-0.527, 3.942, -13.049], [-6.243, 6.696, -12.278], [-3.553, 7.673, -12.17], [3.394, 5.573, -12.25], [-0.538, 8.45, -12.191], [-2.474, 4.228, -11.697], [0.541, 5.441, -11.451], [-5.926, 9.175, -11.517], [1.83, 7.527, -11.413], [-1.654, 6.506, -11.18], [0.027, 2.467, -11.002], [-7.623, 6.137, -10.382], [-4.832, 5.056, -10.139], [-2.505, 8.725, -9.511], [0.242, 4.283, -9.279], [-2.398, 3.302, -9.035], [-5.573, 9.331, -8.841], [-4.193, 11.75, -7.524], [-4.263, 5.828, -7.366], [-2.164, 7.365, -7.336], [2.034, 7.375, -7.307], [-0.079, 5.923, -7.286], [-6.276, 7.375, -7.273], [-2.087, 8.855, -5.218], [-6.262, 8.855, -5.218], [-2.087, 2.952, -5.218], [-4.174, 4.428, -5.218], [-4.174, 10.331, -5.218], [0.0, 4.428, -5.218], [-4.174, 5.904, -3.131], [-4.174, 11.807, -3.131], [0.0, 5.904, -3.131], [-2.087, 7.38, -3.131], [-6.262, 7.38, -3.131], [2.087, 7.38, -3.131], [-2.087, 8.855, -1.044], [-6.262, 8.855, -1.044], [-2.087, 2.952, -1.044], [-4.174, 4.428, -1.044], [-4.174, 10.331, -1.044], [0.0, 4.428, -1.044], [-4.174, 5.904, 1.044], [-8.349, 5.904, 1.044], [0.0, 5.904, 1.044], [-2.087, 7.38, 1.044], [-6.262, 7.38, 1.044], [2.087, 7.38, 1.044], [-2.087, 8.855, 3.131], [-6.262, 8.855, 3.131], [-2.087, 2.952, 3.131], [-4.174, 4.428, 3.131], [-4.174, 10.331, 3.131], [0.0, 4.428, 3.131], [-4.174, 5.904, 5.218], [-8.349, 5.904, 5.218], [0.0, 5.904, 5.218], [-2.087, 7.38, 5.218], [-6.262, 7.38, 5.218], [2.087, 7.38, 5.218], [2.052, 3.048, 7.23], [-4.172, 10.338, 7.284], [-2.093, 8.843, 7.315], [-1.994, 2.891, 7.319], [-4.12, 4.363, 7.301], [-0.016, 4.534, 7.4], [-6.299, 7.248, 9.154], [-4.121, 5.928, 9.312], [-2.033, 1.43, 9.455], [-4.164, 11.638, 9.518], [-2.169, 7.56, 9.539], [-0.106, 5.96, 9.709], [-1.692, 3.623, 10.863], [-3.129, 9.427, 11.137], [2.449, 2.671, 11.205], [-4.26, 4.568, 11.61], [0.521, 6.685, 12.362], [1.618, 4.47, 13.042], [-6.2, 5.54, 12.907], [-0.849, 8.54, 12.913], [-5.373, 7.58, 13.693], [-1.305, 3.456, 13.509], [-4.36, 11.654, 13.513], [-2.554, 7.046, 13.588], [-3.328, 4.794, 14.055], [-3.599, 9.243, 14.152], [0.612, 2.062, 14.419], [1.978, 7.111, 14.318], [-0.609, 5.79, 14.411], [-5.547, 4.172, 14.92], [-5.876, 6.412, 15.872], [-0.127, 8.178, 15.793], [1.244, 4.447, 15.942], [-2.989, 7.159, 15.929], [-4.445, 11.371, 15.918], [-1.567, 3.432, 15.957], [-5.065, 8.785, 17.102], [-3.837, 4.804, 17.079], [-2.385, 9.706, 17.158], [0.484, 1.951, 17.223], [1.844, 6.873, 17.206], [-0.938, 5.839, 17.262], [-3.033, 7.29, 18.597], [1.206, 4.386, 18.613], [-5.804, 6.326, 18.566], [-0.236, 8.3, 18.564], [-1.63, 3.393, 18.636], [-4.4, 11.266, 18.606], [-5.091, 8.801, 19.939], [-0.908, 5.847, 19.986], [0.473, 1.905, 19.994], [-2.303, 9.776, 19.953], [-3.707, 4.871, 19.918], [1.875, 6.829, 19.979], [-3.011, 7.327, 21.314], [1.191, 4.36, 21.364], [-5.781, 6.346, 21.306], [-0.212, 8.309, 21.28], [-1.611, 3.371, 21.381], [-4.37, 11.248, 21.352]]}}, {"contact_face": "(001)", "contact_strains_percent": [5.0, -1.0], "area_angstrom2": 98.6, "formula": "Al36In44P49Ti50", "electron_barrier_eV": 0.35, "hole_barrier_eV": 0.99, "interface_energy_J_per_m2": 0.22, "depth_of_the_deepest_atom_whose_bonding_differs_from_the_bulks_angstrom": 4.2, "k_mesh": [4, 2, 1], "largest_force_eV_per_angstrom": 0.228, "relaxation_settled": false, "thickest_mixed_layer_angstrom": 1.4, "contact_atoms": 86, "contact_atoms_over_3.6_angstrom_from_the_semiconductors": 53, "structure_from_the_learned_potential": {"lattice_angstrom": [[8.349, 0.0, 0.0], [0.0, 11.807, 0.0], [-0.062, 5.405, 37.487]], "species": ["Al", "Al", "Al", "Al", "Al", "Al", "Al", "Al", "Al", "Al", "Al", "Al", "Ti", "Ti", "Ti", "Ti", "Ti", "Ti", "Ti", "Ti", "Ti", "Ti", "Ti", "Ti", "P", "P", "P", "P", "P", "P", "P", "In", "In", "In", "In", "P", "In", "P", "In", "In", "P", "In", "P", "P", "In", "P", "In", "P", "In", "In", "In", "In", "In", "P", "P", "P", "P", "In", "In", "In", "In", "P", "P", "P", "P", "In", "In", "In", "In", "P", "P", "P", "P", "In", "In", "In", "In", "P", "P", "P", "P", "In", "In", "In", "In", "P", "P", "P", "P", "In", "In", "In", "In", "P", "P", "P", "P", "In", "In", "P", "In", "In", "P", "P", "P", "In", "Ti", "Ti", "In", "In", "In", "In", "P", "P", "P", "P", "P", "P", "P", "Ti", "Ti", "Ti", "Ti", "Ti", "Ti", "Ti", "Ti", "Ti", "Ti", "Ti", "Ti", "Al", "Al", "Al", "Al", "Al", "Al", "Al", "Al", "Al", "Al", "Al", "Al", "Ti", "Ti", "Ti", "Ti", "Ti", "Ti", "Ti", "Ti", "Ti", "Ti", "Ti", "Ti", "Al", "Al", "Al", "Al", "Al", "Al", "Al", "Al", "Al", "Al", "Al", "Al", "Ti", "Ti", "Ti", "Ti", "Ti", "Ti", "Ti", "Ti", "Ti", "Ti", "Ti", "Ti"], "cartesian_positions_angstrom": [[0.289, 8.058, -15.31], [6.51, 10.064, -15.309], [2.304, 2.285, -15.291], [4.422, 0.24, -15.276], [6.527, 2.249, -15.267], [0.235, 0.311, -15.258], [4.398, 8.037, -15.245], [6.51, 6.067, -15.23], [2.354, 10.021, -15.228], [0.241, 4.156, -15.231], [4.411, 4.19, -15.208], [2.363, 6.142, -15.196], [0.178, 10.021, -13.436], [2.321, 0.408, -13.399], [6.565, 8.067, -13.366], [6.49, 0.241, -13.371], [4.541, 10.004, -13.368], [4.434, 2.184, -13.296], [0.268, 6.143, -13.265], [2.337, 4.091, -13.134], [4.495, 6.099, -13.138], [6.453, 4.136, -13.132], [0.195, 2.272, -13.077], [2.458, 7.858, -12.485], [2.348, 10.165, -12.377], [0.077, 8.092, -11.881], [0.125, 4.371, -11.704], [4.863, 8.128, -11.69], [6.335, 2.078, -11.664], [2.543, 2.113, -11.59], [2.594, 5.758, -11.45], [0.093, 11.832, -11.2], [4.502, 0.033, -11.185], [4.965, 5.01, -10.49], [1.973, 8.804, -9.645], [0.231, 4.277, -9.465], [6.015, 8.889, -9.416], [8.215, 10.307, -9.228], [2.608, 3.25, -9.204], [6.458, 2.876, -9.206], [4.0, 10.472, -9.159], [4.108, 5.774, -7.458], [2.106, 7.406, -7.419], [6.206, 7.322, -7.38], [0.021, 5.936, -7.385], [2.079, 1.556, -7.306], [0.042, 11.828, -7.239], [6.268, 1.425, -7.203], [4.111, 0.099, -7.148], [2.087, 2.952, -5.218], [2.087, 8.855, -5.218], [6.262, 2.952, -5.218], [6.262, 8.855, -5.218], [0.0, 10.331, -5.218], [0.0, 4.428, -5.218], [4.174, 10.331, -5.218], [4.174, 4.428, -5.218], [4.174, 5.904, -3.131], [4.174, 0.0, -3.131], [0.0, 5.904, -3.131], [0.0, 0.0, -3.131], [2.087, 1.476, -3.131], [2.087, 7.38, -3.131], [6.262, 1.476, -3.131], [6.262, 7.38, -3.131], [6.262, 8.855, -1.044], [6.262, 2.952, -1.044], [2.087, 8.855, -1.044], [2.087, 2.952, -1.044], [4.174, 4.428, -1.044], [4.174, 10.331, -1.044], [0.0, 4.428, -1.044], [0.0, 10.331, -1.044], [0.0, 0.0, 1.044], [0.0, 5.904, 1.044], [4.174, 0.0, 1.044], [4.174, 5.904, 1.044], [6.262, 7.38, 1.044], [6.262, 1.476, 1.044], [2.087, 7.38, 1.044], [2.087, 1.476, 1.044], [2.087, 2.952, 3.131], [2.087, 8.855, 3.131], [6.262, 2.952, 3.131], [6.262, 8.855, 3.131], [0.0, 10.331, 3.131], [0.0, 4.428, 3.131], [4.174, 10.331, 3.131], [4.174, 4.428, 3.131], [4.174, 5.904, 5.218], [4.174, 0.0, 5.218], [0.0, 5.904, 5.218], [0.0, 0.0, 5.218], [2.087, 1.476, 5.218], [2.087, 7.38, 5.218], [6.262, 1.476, 5.218], [6.262, 7.38, 5.218], [6.158, 8.832, 7.237], [2.078, 2.992, 7.27], [8.214, 4.355, 7.324], [2.192, 8.887, 7.354], [6.041, 2.841, 7.367], [4.105, 4.545, 7.389], [0.024, 10.431, 7.398], [4.272, 10.534, 7.456], [1.407, 0.506, 8.635], [6.596, 10.655, 9.535], [0.006, 3.416, 9.526], [4.668, 1.498, 9.702], [6.499, 7.422, 9.707], [4.193, 5.491, 9.84], [2.15, 7.664, 9.873], [7.531, 0.987, 10.065], [0.177, 5.744, 10.652], [4.704, 9.553, 10.703], [2.224, 3.512, 10.699], [8.319, 9.444, 10.74], [6.31, 3.728, 10.738], [2.364, 11.694, 10.877], [0.167, 11.531, 12.115], [2.291, 9.601, 12.137], [4.326, 7.603, 12.148], [2.284, 5.624, 12.191], [6.507, 1.724, 12.194], [4.338, 3.618, 12.2], [4.44, 11.538, 12.216], [6.379, 5.697, 12.236], [0.181, 7.538, 12.309], [0.156, 3.813, 12.319], [2.257, 1.757, 12.353], [6.476, 9.469, 12.389], [4.337, 5.632, 14.216], [2.29, 7.613, 14.217], [0.168, 1.706, 14.213], [6.474, 11.553, 14.213], [4.391, 1.7, 14.219], [4.328, 9.564, 14.241], [2.281, 11.516, 14.244], [0.238, 9.585, 14.254], [6.417, 3.69, 14.268], [6.418, 7.556, 14.268], [2.285, 3.71, 14.284], [0.186, 5.647, 14.307], [0.192, 7.607, 16.252], [4.356, 7.601, 16.252], [2.282, 9.573, 16.258], [0.189, 11.549, 16.24], [6.45, 9.575, 16.212], [4.373, 11.544, 16.228], [2.277, 1.699, 16.228], [0.185, 3.666, 16.249], [6.453, 1.7, 16.241], [4.361, 3.667, 16.251], [2.286, 5.646, 16.268], [6.43, 5.632, 16.268], [0.185, 5.628, 18.254], [4.36, 5.632, 18.263], [2.279, 7.607, 18.245], [0.179, 9.588, 18.227], [6.441, 7.614, 18.238], [4.371, 9.582, 18.233], [2.279, 11.542, 18.224], [0.185, 1.703, 18.241], [6.45, 11.538, 18.232], [4.368, 1.699, 18.237], [2.273, 3.673, 18.248], [6.45, 3.665, 18.261], [0.183, 7.637, 20.198], [4.362, 7.634, 20.238], [2.278, 9.585, 20.211], [0.205, 11.532, 20.249], [6.446, 9.582, 20.227], [4.351, 11.533, 20.251], [2.285, 1.678, 20.192], [0.216, 3.652, 20.283], [6.447, 1.668, 20.23], [4.339, 3.641, 20.281], [2.269, 5.658, 20.266], [6.453, 5.652, 20.252]]}, "structure_relaxed_in_r2scan": {"lattice_angstrom": [[8.349, 0.0, 0.0], [0.0, 11.807, 0.0], [-0.759, 5.202, 37.586]], "species": ["Al", "Al", "Al", "Al", "Al", "Al", "Al", "Al", "Al", "Al", "Al", "Al", "Ti", "Ti", "Ti", "Ti", "Ti", "Ti", "Ti", "Ti", "Ti", "Ti", "Ti", "Ti", "P", "P", "P", "P", "P", "P", "P", "In", "In", "In", "In", "P", "In", "P", "In", "In", "P", "In", "P", "P", "In", "P", "In", "P", "In", "In", "In", "In", "In", "P", "P", "P", "P", "In", "In", "In", "In", "P", "P", "P", "P", "In", "In", "In", "In", "P", "P", "P", "P", "In", "In", "In", "In", "P", "P", "P", "P", "In", "In", "In", "In", "P", "P", "P", "P", "In", "In", "In", "In", "P", "P", "P", "P", "In", "In", "P", "In", "In", "P", "P", "P", "In", "Ti", "Ti", "In", "In", "In", "In", "P", "P", "P", "P", "P", "P", "P", "Ti", "Ti", "Ti", "Ti", "Ti", "Ti", "Ti", "Ti", "Ti", "Ti", "Ti", "Ti", "Al", "Al", "Al", "Al", "Al", "Al", "Al", "Al", "Al", "Al", "Al", "Al", "Ti", "Ti", "Ti", "Ti", "Ti", "Ti", "Ti", "Ti", "Ti", "Ti", "Ti", "Ti", "Al", "Al", "Al", "Al", "Al", "Al", "Al", "Al", "Al", "Al", "Al", "Al", "Ti", "Ti", "Ti", "Ti", "Ti", "Ti", "Ti", "Ti", "Ti", "Ti", "Ti", "Ti"], "cartesian_positions_angstrom": [[1.003, 8.195, -15.374], [7.17, 10.218, -15.423], [2.981, 2.483, -15.44], [5.063, 0.444, -15.387], [7.178, 2.431, -15.437], [0.899, 0.577, -15.395], [5.113, 8.211, -15.342], [7.239, 6.229, -15.346], [3.071, 10.208, -15.345], [0.942, 4.311, -15.378], [5.088, 4.333, -15.394], [3.044, 6.307, -15.333], [0.847, 10.294, -13.612], [2.899, 0.745, -13.479], [7.303, 8.17, -13.479], [7.117, 0.465, -13.537], [5.318, 10.149, -13.424], [5.072, 2.424, -13.4], [1.035, 6.23, -13.282], [2.977, 4.244, -13.254], [5.149, 6.199, -13.378], [7.145, 4.24, -13.343], [0.83, 2.499, -13.109], [3.213, 8.001, -12.84], [3.056, 10.341, -12.866], [0.889, 8.342, -11.967], [0.586, 4.548, -11.657], [5.573, 8.182, -11.821], [7.006, 2.122, -11.755], [3.159, 2.32, -11.544], [3.142, 6.019, -11.543], [-0.234, 11.246, -11.252], [4.9, 0.181, -11.302], [5.246, 4.515, -11.054], [1.947, 8.864, -9.56], [0.507, 4.398, -9.448], [5.98, 8.804, -9.34], [8.156, 10.21, -9.029], [2.868, 3.456, -9.007], [6.753, 2.978, -9.284], [4.047, 10.491, -9.362], [4.0, 5.66, -7.458], [2.117, 7.442, -7.39], [6.105, 7.218, -7.35], [0.018, 5.986, -7.364], [2.14, 1.565, -7.341], [0.042, 11.926, -7.202], [6.261, 1.499, -7.299], [4.137, 0.032, -7.243], [2.087, 2.952, -5.218], [2.087, 8.855, -5.218], [6.262, 2.952, -5.218], [6.262, 8.855, -5.218], [0.0, 10.331, -5.218], [0.0, 4.428, -5.218], [4.174, 10.331, -5.218], [4.174, 4.428, -5.218], [4.174, 5.904, -3.131], [4.174, 0.0, -3.131], [0.0, 5.904, -3.131], [0.0, 0.0, -3.131], [2.087, 1.476, -3.131], [2.087, 7.38, -3.131], [6.262, 1.476, -3.131], [6.262, 7.38, -3.131], [6.262, 8.855, -1.044], [6.262, 2.952, -1.044], [2.087, 8.855, -1.044], [2.087, 2.952, -1.044], [4.174, 4.428, -1.044], [4.174, 10.331, -1.044], [0.0, 4.428, -1.044], [0.0, 10.331, -1.044], [0.0, 0.0, 1.044], [0.0, 5.904, 1.044], [4.174, 0.0, 1.044], [4.174, 5.904, 1.044], [6.262, 7.38, 1.044], [6.262, 1.476, 1.044], [2.087, 7.38, 1.044], [2.087, 1.476, 1.044], [2.087, 2.952, 3.131], [2.087, 8.855, 3.131], [6.262, 2.952, 3.131], [6.262, 8.855, 3.131], [0.0, 10.331, 3.131], [0.0, 4.428, 3.131], [4.174, 10.331, 3.131], [4.174, 4.428, 3.131], [4.174, 5.904, 5.218], [4.174, 0.0, 5.218], [0.0, 5.904, 5.218], [0.0, 0.0, 5.218], [2.087, 1.476, 5.218], [2.087, 7.38, 5.218], [6.262, 1.476, 5.218], [6.262, 7.38, 5.218], [6.189, 8.816, 7.265], [2.104, 3.002, 7.268], [8.214, 4.316, 7.301], [2.19, 8.88, 7.356], [6.028, 2.778, 7.411], [4.14, 4.538, 7.384], [0.047, 10.443, 7.403], [4.267, 10.523, 7.457], [1.506, 0.493, 8.586], [6.619, 10.662, 9.552], [0.028, 3.386, 9.486], [4.731, 1.347, 9.651], [6.468, 7.498, 9.804], [4.216, 5.48, 9.797], [2.091, 7.571, 9.831], [7.632, 0.996, 10.096], [0.18, 5.72, 10.554], [4.683, 9.576, 10.674], [2.247, 3.509, 10.645], [8.326, 9.417, 10.738], [6.275, 3.674, 10.646], [2.344, 11.654, 10.905], [0.137, 11.462, 12.127], [2.265, 9.531, 12.094], [4.294, 7.573, 12.056], [2.297, 5.623, 12.15], [6.52, 1.715, 12.176], [4.343, 3.624, 12.176], [4.437, 11.491, 12.222], [6.332, 5.703, 12.156], [0.177, 7.492, 12.284], [0.146, 3.836, 12.275], [2.226, 1.771, 12.314], [6.458, 9.422, 12.367], [4.335, 5.628, 14.201], [2.277, 7.581, 14.216], [0.166, 1.69, 14.17], [6.462, 11.522, 14.181], [4.375, 1.688, 14.165], [4.313, 9.509, 14.216], [2.273, 11.467, 14.2], [0.233, 9.535, 14.236], [6.406, 3.69, 14.227], [6.402, 7.513, 14.254], [2.269, 3.713, 14.25], [0.157, 5.632, 14.285], [0.177, 7.568, 16.261], [4.34, 7.561, 16.282], [2.274, 9.55, 16.249], [0.181, 11.532, 16.189], [6.432, 9.553, 16.186], [4.365, 11.534, 16.167], [2.263, 1.687, 16.183], [0.163, 3.643, 16.184], [6.44, 1.686, 16.163], [4.351, 3.638, 16.196], [2.278, 5.604, 16.255], [6.404, 5.596, 16.27], [0.167, 5.564, 18.234], [4.34, 5.569, 18.254], [2.261, 7.571, 18.219], [0.164, 9.582, 18.186], [6.423, 7.586, 18.216], [4.364, 9.584, 18.196], [2.281, 11.542, 18.187], [0.174, 1.695, 18.225], [6.441, 11.534, 18.193], [4.363, 1.677, 18.223], [2.258, 3.631, 18.241], [6.436, 3.614, 18.241], [0.161, 7.62, 20.106], [4.334, 7.618, 20.16], [2.257, 9.568, 20.153], [0.199, 11.512, 20.216], [6.449, 9.576, 20.195], [4.35, 11.505, 20.255], [2.272, 1.644, 20.192], [0.2, 3.619, 20.343], [6.453, 1.622, 20.26], [4.322, 3.606, 20.321], [2.24, 5.631, 20.27], [6.431, 5.615, 20.256]]}}], "notes_on_the_results": {"notes": ["in cells 1, 2, 3 and 4 the two interfaces together are rich in the semiconductor's anions, as the search could choose among a face's endings and add atoms; a real contact with fewer to draw on could have another barrier", "the relaxation of cell 4 stopped before it had settled, so those values aren't a fully relaxed interface's", "at electron barriers under 0.09 eV the Fermi level is inside r²SCAN's own conduction band, whose electrons may hold the barrier up", "in 1 of its 4 cells the two crystals have mixed, so the interface isn't abrupt: the barrier there is that of the mixed layer found, and not of the contact's own crystal and face, and the interface energy includes the heat of that reaction, as far as this thin cell and short search let it go", "the search could add or remove atoms at the chemical potentials given, as if from a reservoir, and the interface energy includes what that gained; had the two crystals been their only source, with pure elements left over, the same cells would give 0.66 J/m², or less if those elements reacted in turn"]}, "run_times": ["structure search with the learned potential PET-MAD, 6 runs (87 to 179 atoms): 690 to 1,630 s each on 16 vCPUs (AMD EPYC).", "r²SCAN relaxation in our DFT code, 4 runs (87 to 179 atoms): 47 to 1,188 s each on 16 vCPUs (AMD EPYC, Intel Xeon).", "r²SCAN single point in our DFT code (93 atoms): 229 s on 16 vCPUs (AMD EPYC).", "r²SCAN single point in our DFT code, 3 runs (87 to 179 atoms): 66 to 195 s each on 16 vCPUs (AMD EPYC)."]}